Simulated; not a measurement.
{"material": "amorphous SiO₂/largely crystalline HfO₂ with an oxide layer of 50% U and 50% Zr", "family": "dipole layers between amorphous silica and largely crystalline hafnia", "design": {"dopant": "U", "codopant": "Zr", "share": 50}, "added_cations_1e14_per_cm2": {"U": 3.63, "Zr": 3.63}, "method": "Learned potentials made this structure. NEP89 quenched the two films, and PET-MAD relaxed them, and then, with every mass set to 25 u, melted the middle of the stack at 5000 K, held it at 3200 K for 4.5 ps, cooled it to 1400 K in 9 ps and then to 100 K, and relaxed it. r²SCAN at 500 eV (PAW, Γ point, dipole correction) then relaxed it for up to 12 steps, towards 0.12 eV/Å. Atoms tagged 0 stayed where the potentials put them, and those tagged 2 moved as one body. The undoped stacks' and crystalline oxides' values were calculated beforehand in the DFT code, with the same PAW files. A threshold shift is the vacuum step of a blank, which is the same stack with a layer of HfO₂, less this stack's.", "check_against_measurements": "This method missed its check: for six elements, differences between mean shifts were 0.32 V off, where 0.25 was allowed and predicting no change gives 0.44. That supports a large change's direction, and not its size. The other quantities are unchecked. No measured shift was compared for U. No measured shift was compared for Zr.", "limits": "There is no silicon channel, gate metal or fixed charge, and the layer was put at the interface by hand. The potentials have no explicit long-range electrostatics. PET-MAD's energies favour large dipoles more than r²SCAN's do, so it probably exaggerates differences between layers. The slab's free faces can set its gap. The melt's height is fixed by an assumed volume for each oxide, which the added thickness mostly repeats.", "note": "This is one small glass. Its step scatters from glass to glass by 0.6 to 1.2 V, depending on the layer, so only the mean of many is a prediction. A state's shares are as the DFT code divides it among the atoms, and another division would give other shares.", "zero_of_the_shifts": "The blank only adds HfO₂ to HfO₂, which should shift nothing, yet its vacuum step lies 0.26 ± 0.05 V from that of the stack with no layer, for an unknown cause. So the zero of these shifts is unsure by about that much, and those from the blank were mostly more negative than the measured ones. This layer's mean shift is negative from the blank and positive from the stack with no layer, so the calculation doesn't show which way it moves a threshold.", "threshold_shift_of_all_cells_V": {"mean": -0.184, "standard_error": 0.067, "cells": 123, "mean_from_the_stack_with_no_layer": 0.084}, "r2SCAN": {"vacuum_step_hafnia_less_silica_eV": -0.251, "slab_gap_eV": 0.743, "highest_filled_state_shares": {"O": 0.95, "Si": 0.0, "Hf": 0.05, "U": 0.0, "Zr": 0.0}, "lowest_empty_state_shares": {"O": 0.12, "Si": 0.0, "Hf": 0.0, "U": 0.87, "Zr": 0.01}, "threshold_shift_V": -0.919, "largest_force_left_eV_per_angstrom": 0.209, "dopants": {"U": {"effective_coordination_number": 4.81, "oxygen_bond_angstrom": 2.032, "share_of_its_oxygens_on_Si": 0.24, "share_of_its_oxygens_on_Hf": 0.43}, "Zr": {"effective_coordination_number": 5.61, "oxygen_bond_angstrom": 2.085, "share_of_its_oxygens_on_Si": 0.19, "share_of_its_oxygens_on_Hf": 0.52}}, "Si_O_Si_bridges": 43, "oxygens_on_one_Si": 10, "O_O_bonds": 0}, "structure_from_the_learned_potentials": {"cell_angstrom": [10.5, 10.5, 30.0], "elements": "O O O O O Si Si O O O O O O O Si O O Si O O O Si Si Si Si O O Si O O O Si O Si O O O O O O O Si O O O Si O Si O O Si Si O O Si O Si O O Si Si O O O Si O Si O O Si O Si Hf Hf Hf Hf Hf O O O O Hf O O Hf O Hf Hf Hf O O O O Hf O Hf O O O O O O O O O O O O O O O Hf Hf O Hf O Hf O O O Hf O Hf O O O O Hf O Hf O Hf Hf Hf O O O O O O O O O Hf O O U O U Zr U Zr Zr O O Zr O O O O O O U O O O O O O O O O", "tags": "1110111100111110000111101000101100000110110110000100000100101100011000012121212121222121221112221112222122112112122122121111221111112122122122111111111111111111111111111111", "positions_angstrom": [[3.175, 1.05, 12.2], [2.905, 8.881, 10.979], [0.781, 8.989, 15.792], [6.349, 4.383, 5.909], [7.034, 8.951, 9.486], [4.054, 8.736, 12.147], [0.265, 7.927, 16.913], [4.764, 7.288, 11.81], [3.03, 7.819, 6.261], [0.044, 4.913, 8.639], [10.437, 0.129, 10.278], [7.963, 3.644, 12.22], [8.434, 9.943, 11.734], [2.536, 3.727, 12.662], [2.823, 1.5, 10.686], [4.617, 9.996, 6.43], [5.6, 1.878, 5.915], [1.66, 4.864, 8.696], [2.139, 3.711, 7.663], [3.218, 8.786, 13.522], [7.428, 7.459, 11.59], [6.456, 3.607, 11.668], [2.536, 9.345, 9.468], [7.954, 4.515, 6.173], [6.085, 6.638, 11.113], [3.749, 8.804, 8.61], [10.024, 2.492, 7.595], [2.183, 3.877, 6.042], [6.465, 2.958, 10.175], [4.959, 3.397, 7.988], [0.483, 10.103, 12.963], [9.344, 3.152, 11.573], [3.728, 3.622, 5.612], [8.817, 10.15, 6.309], [9.662, 0.844, 5.578], [1.021, 2.878, 5.447], [1.15, 9.013, 8.608], [3.893, 7.166, 15.774], [6.211, 6.537, 9.493], [2.187, 6.271, 8.1], [0.037, 4.206, 11.88], [1.549, 3.866, 11.414], [5.723, 0.973, 8.388], [9.465, 8.34, 9.963], [2.588, 0.44, 9.513], [6.803, 7.678, 8.46], [1.872, 5.429, 5.634], [10.202, 9.527, 9.092], [5.679, 7.827, 7.291], [1.483, 2.41, 10.694], [5.149, 3.364, 6.361], [10.038, 2.383, 5.967], [9.385, 9.998, 7.81], [8.171, 4.303, 7.788], [5.798, 0.552, 6.806], [4.067, 2.36, 10.144], [9.48, 3.697, 8.537], [8.848, 3.365, 5.427], [9.608, 1.7, 12.222], [4.233, 8.568, 7.096], [8.074, 8.679, 10.736], [9.163, 3.072, 9.969], [7.244, 10.468, 6.426], [8.555, 5.945, 5.656], [9.135, 7.288, 6.376], [2.12, 4.843, 10.247], [5.332, 2.37, 9.165], [8.223, 7.359, 7.735], [0.26, 7.228, 6.554], [1.817, 6.752, 6.589], [8.934, 8.699, 5.574], [9.978, 0.176, 11.851], [0.869, 1.3, 24.137], [4.674, 4.968, 20.387], [3.463, 3.05, 23.052], [9.843, 8.359, 20.274], [8.711, 6.55, 23.029], [3.982, 3.048, 20.934], [2.347, 4.799, 22.756], [6.751, 1.626, 17.443], [7.592, 4.801, 22.744], [2.196, 2.846, 18.192], [4.834, 3.054, 24.525], [7.276, 10.044, 24.562], [6.128, 1.298, 24.148], [1.484, 1.924, 19.758], [3.464, 6.552, 23.049], [7.281, 6.472, 19.18], [8.709, 10.05, 23.028], [2.02, 3.048, 24.573], [8.792, 6.523, 20.894], [0.898, 9.676, 20.551], [9.34, 7.246, 16.465], [6.128, 4.8, 24.145], [10.078, 3.05, 24.504], [0.873, 4.797, 24.139], [10.039, 4.718, 15.124], [6.223, 4.564, 18.891], [9.082, 1.188, 18.845], [4.873, 1.306, 22.567], [4.874, 8.3, 22.565], [7.277, 6.55, 24.56], [2.019, 6.55, 24.566], [3.548, 9.932, 20.858], [7.593, 8.299, 22.741], [10.12, 1.303, 22.547], [7.994, 8.418, 19.248], [6.349, 1.01, 20.258], [10.121, 8.304, 22.549], [1.181, 6.57, 16.907], [5.48, 9.92, 18.323], [6.13, 8.297, 24.144], [7.734, 8.382, 16.186], [7.276, 3.051, 24.562], [0.872, 8.301, 24.136], [3.422, 6.522, 20.956], [3.462, 10.053, 23.048], [4.832, 10.053, 24.52], [2.293, 1.449, 14.741], [2.018, 10.051, 24.569], [8.909, 1.544, 16.856], [9.013, 5.448, 18.675], [4.454, 1.163, 20.33], [8.83, 10.15, 20.864], [10.079, 6.551, 24.503], [4.833, 6.552, 24.525], [9.47, 3.113, 20.846], [4.586, 8.484, 17.171], [0.826, 6.846, 20.406], [2.431, 8.196, 20.305], [4.95, 5.196, 16.748], [10.123, 5.022, 20.376], [8.71, 3.051, 23.029], [10.314, 1.205, 20.47], [2.345, 1.302, 22.754], [10.121, 4.798, 22.551], [3.297, 7.643, 18.485], [2.348, 8.304, 22.756], [4.871, 4.805, 22.566], [0.289, 2.314, 16.999], [10.077, 10.056, 24.502], [7.592, 1.299, 22.75], [3.847, 1.647, 18.369], [7.451, 10.402, 19.079], [7.821, 1.236, 14.88], [6.708, 4.466, 15.112], [10.312, 4.637, 16.888], [3.432, 9.941, 16.337], [5.368, 5.882, 14.676], [4.94, 0.833, 16.686], [3.74, 2.448, 13.81], [3.07, 5.766, 17.196], [1.917, 9.924, 14.496], [0.676, 4.326, 18.729], [5.432, 9.653, 12.374], [6.318, 3.688, 17.008], [0.18, 8.521, 18.39], [8.171, 9.197, 14.29], [4.972, 0.862, 14.418], [6.727, 7.175, 14.675], [5.495, 2.807, 12.692], [3.963, 4.71, 14.326], [6.789, 10.465, 13.827], [6.419, 7.376, 17.435], [8.372, 10.036, 17.071], [2.046, 4.162, 16.546], [5.982, 5.159, 11.748], [6.016, 6.433, 20.59], [6.012, 9.576, 15.759], [8.412, 3.498, 16.938], [4.672, 2.711, 16.024], [3.316, 4.55, 18.83]]}, "structure_after_r2SCAN": {"cell_angstrom": [10.5, 10.5, 30.0], "elements": "O O O O O Si Si O O O O O O O Si O O Si O O O Si Si Si Si O O Si O O O Si O Si O O O O O O O Si O O O Si O Si O O Si Si O O Si O Si O O Si Si O O O Si O Si O O Si O Si Hf Hf Hf Hf Hf O O O O Hf O O Hf O Hf Hf Hf O O O O Hf O Hf O O O O O O O O O O O O O O O Hf Hf O Hf O Hf O O O Hf O Hf O O O O Hf O Hf O Hf Hf Hf O O O O O O O O O Hf O O U O U Zr U Zr Zr O O Zr O O O O O O U O O O O O O O O O", "tags": "1110111100111110000111101000101100000110110110000100000100101100011000012121212121222121221112221112222122112112122122121111221111112122122122111111111111111111111111111111", "positions_angstrom": [[3.042, 1.071, 12.119], [2.772, 8.794, 10.923], [0.463, 8.786, 15.622], [6.349, 4.383, 5.909], [7.008, 8.965, 9.456], [3.908, 8.61, 12.075], [0.099, 7.646, 16.701], [4.665, 7.182, 11.734], [3.03, 7.819, 6.261], [0.044, 4.913, 8.639], [10.381, 0.157, 10.245], [7.849, 3.491, 12.251], [8.333, 9.981, 11.7], [2.295, 3.618, 12.656], [2.728, 1.533, 10.598], [4.617, 9.996, 6.43], [5.6, 1.878, 5.915], [1.66, 4.864, 8.696], [2.139, 3.711, 7.663], [3.032, 8.61, 13.414], [7.352, 7.505, 11.577], [6.355, 3.57, 11.675], [2.516, 9.337, 9.439], [7.954, 4.515, 6.173], [6.052, 6.629, 11.087], [3.749, 8.804, 8.61], [10.024, 2.492, 7.595], [2.183, 3.877, 6.042], [6.398, 2.916, 10.194], [4.959, 3.397, 7.988], [0.344, 10.0, 12.877], [9.245, 3.13, 11.554], [3.728, 3.622, 5.612], [8.817, 10.15, 6.309], [9.662, 0.844, 5.578], [1.021, 2.878, 5.447], [1.15, 9.013, 8.608], [3.735, 6.897, 15.407], [6.219, 6.521, 9.474], [2.187, 6.271, 8.1], [-0.095, 4.238, 11.8], [1.415, 3.868, 11.355], [5.723, 0.973, 8.388], [9.441, 8.353, 9.974], [2.558, 0.427, 9.468], [6.803, 7.678, 8.46], [1.872, 5.429, 5.634], [10.202, 9.527, 9.092], [5.679, 7.827, 7.291], [1.394, 2.452, 10.55], [5.149, 3.364, 6.361], [10.038, 2.383, 5.967], [9.385, 9.998, 7.81], [8.171, 4.303, 7.788], [5.798, 0.552, 6.806], [3.983, 2.376, 10.073], [9.48, 3.697, 8.537], [8.848, 3.365, 5.427], [9.647, 1.714, 12.198], [4.233, 8.568, 7.096], [8.034, 8.699, 10.712], [9.076, 3.067, 9.946], [7.244, 10.468, 6.426], [8.555, 5.945, 5.656], [9.135, 7.288, 6.376], [2.087, 4.864, 10.259], [5.288, 2.355, 9.157], [8.223, 7.359, 7.735], [0.26, 7.228, 6.554], [1.817, 6.752, 6.589], [8.934, 8.699, 5.574], [9.886, 0.18, 11.804], [0.18, 1.002, 23.81], [4.053, 4.704, 20.072], [2.774, 2.752, 22.725], [9.311, 8.074, 20.027], [8.023, 6.252, 22.702], [3.321, 2.776, 20.579], [1.658, 4.5, 22.429], [6.315, 1.322, 17.156], [6.903, 4.503, 22.417], [1.665, 2.535, 17.917], [4.145, 2.756, 24.198], [6.587, 9.746, 24.235], [5.439, 1.0, 23.821], [0.956, 1.683, 19.523], [2.775, 6.254, 22.722], [6.744, 6.16, 18.969], [8.021, 9.752, 22.701], [1.332, 2.749, 24.246], [8.145, 6.211, 20.563], [0.23, 9.464, 20.296], [9.123, 7.003, 16.391], [5.44, 4.502, 23.818], [9.39, 2.751, 24.177], [0.184, 4.499, 23.812], [9.53, 4.585, 14.899], [5.834, 4.199, 18.757], [8.579, 0.957, 18.603], [4.185, 1.008, 22.24], [4.185, 8.002, 22.238], [6.588, 6.252, 24.233], [1.33, 6.252, 24.239], [2.904, 9.598, 20.458], [6.904, 8.001, 22.414], [9.432, 1.005, 22.22], [7.659, 8.114, 18.743], [5.729, 0.795, 19.891], [9.432, 8.006, 22.222], [0.955, 6.28, 16.47], [5.089, 9.614, 17.998], [5.441, 7.999, 23.817], [7.448, 8.068, 16.201], [6.588, 2.753, 24.235], [0.184, 8.003, 23.809], [2.745, 6.181, 20.594], [2.773, 9.755, 22.721], [4.144, 9.755, 24.193], [2.174, 1.21, 14.652], [1.329, 9.752, 24.242], [8.602, 1.274, 16.592], [8.52, 5.163, 18.327], [3.829, 0.874, 20.078], [8.15, 9.833, 20.553], [9.391, 6.253, 24.176], [4.144, 6.253, 24.198], [8.89, 2.837, 20.519], [4.216, 8.117, 16.968], [0.195, 6.532, 20.216], [1.84, 7.86, 19.845], [4.807, 5.01, 16.58], [9.56, 4.715, 20.088], [8.021, 2.753, 22.702], [9.794, 0.915, 20.198], [1.656, 1.004, 22.427], [9.432, 4.5, 22.224], [2.902, 7.228, 18.129], [1.659, 8.006, 22.428], [4.182, 4.506, 22.239], [-0.045, 1.931, 16.78], [9.388, 9.758, 24.175], [6.903, 1.001, 22.424], [3.287, 1.27, 18.075], [6.966, 10.194, 18.832], [7.781, 1.036, 14.625], [6.327, 4.052, 14.87], [9.848, 4.512, 16.644], [3.106, 9.596, 16.084], [5.218, 5.63, 14.505], [4.49, 0.552, 16.51], [3.543, 2.376, 13.789], [2.765, 5.298, 16.632], [1.714, 9.697, 14.4], [0.222, 4.108, 18.458], [5.226, 9.573, 12.254], [5.997, 3.38, 16.888], [0.193, 8.122, 18.235], [7.959, 8.909, 14.23], [4.949, 0.815, 14.334], [6.728, 6.745, 14.62], [5.223, 2.9, 12.616], [3.589, 4.57, 14.413], [6.618, 10.178, 13.806], [6.0, 7.074, 17.228], [7.996, 9.827, 16.834], [1.523, 3.811, 16.19], [6.021, 5.16, 11.745], [5.312, 6.261, 20.194], [5.711, 9.198, 15.473], [8.056, 3.21, 16.687], [4.198, 2.531, 15.94], [2.906, 4.243, 18.369]]}, "run_times": ["melt and quench of 2 cells with the learned potential PET-MAD, 64 runs (172 atoms): 4,223 to 6,069 s each on 4 vCPUs (AMD EPYC).", "r²SCAN relaxation, 127 runs (172 atoms): 439 to 5,403 s each on 16 vCPUs (AMD EPYC, Intel Xeon).", "HSE06 single point, 4 runs (172 atoms): 706 to 1,193 s each on 16 vCPUs (AMD EPYC, Intel Xeon)."]}